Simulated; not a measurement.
{"formula": "CaSi2O5", "space_group": "P-1", "property": "Seebeck coefficient against doping and temperature", "of": {"carriers": "electrons"}, "method": {"name": "Boltzmann equation at a constant relaxation time, on r²SCAN's bands with spin–orbit coupling", "program": "The DFT code and BoltzTraP2 26.3.1"}, "notes": ["BoltzTraP2 interpolated the bands from 260 k-points that symmetry leaves distinct, and misses further points near the edges by about 1 meV.", "Each mass is that of one parabolic band with as many electrons and the same conductivity or Seebeck coefficient.", "The values without an axis are for grains of all orientations side by side. In so low a symmetry the axes are the conductivity's principal ones, which are found anew at each doping and temperature.", "While one sign of carrier conducts, the coefficient depends on how the relaxation time changes with energy, and not on its length. The second set of values has scattering in proportion to the density of states, which in doped crystals missed measurements by more, nearly always falling short, and sometimes had the wrong sign.", "The highest power factor is sought among the dopings of 10¹⁷ to 10²¹ per cm³ that give the coefficient the carriers' own sign, and leave the Fermi level within 0.5 eV of the gap.", "Doping only moves the Fermi level in the static crystal's bands, which is crude at 10²¹ per cm³. Phonon drag and polarons are left out, and whether the crystal can be so doped or so heated isn't calculated.", "The remaining notes are on the crystal's structure and ground state.", "The measured crystal that matches it was made under high pressure, and may be only metastable at normal pressure.", "The gap in r²SCAN is typically 20 to 30% too narrow, by our tests."], "caution": "Some of these results are doubtful; see the notes after them.", "values": {"net_doping_per_cm3": [1e+18, 1e+19, 1e+20, 1e+21], "seebeck_coefficient_microvolt_per_K": {"300 K": [-396, -206, -65, null], "600 K": [-486, -291, -119, null], "900 K": [-540, -343, -161, null]}, "seebeck_coefficient_with_scattering_by_density_of_states_microvolt_per_K": {"300 K": [-346, -163, -41, null], "600 K": [-437, -243, -81, null], "900 K": [-488, -293, -116, null]}, "seebeck_coefficient_by_axis_microvolt_per_K": {"best conducting": {"300 K": [-396, -206, -65, null], "600 K": [-487, -292, -120, null], "900 K": [-542, -345, -163, null]}, "second": {"300 K": [-396, -206, -64, null], "600 K": [-486, -290, -118, null], "900 K": [-539, -342, -159, null]}, "third": {"300 K": [-396, -206, -65, null], "600 K": [-486, -291, -118, null], "900 K": [-539, -343, -160, null]}}, "conductivity_over_relaxation_time_1e18_per_ohm_m_s": {"300 K": [0.059, 0.59, 5.6, null], "600 K": [0.057, 0.57, 5.5, null], "900 K": [0.055, 0.55, 5.3, null]}, "conductivity_over_relaxation_time_by_axis_1e18_per_ohm_m_s": {"best conducting": {"300 K": [0.065, 0.64, 6.2, null], "600 K": [0.063, 0.63, 6.1, null], "900 K": [0.061, 0.61, 5.9, null]}, "second": {"300 K": [0.057, 0.56, 5.3, null], "600 K": [0.055, 0.54, 5.2, null], "900 K": [0.053, 0.52, 5.0, null]}, "third": {"300 K": [0.056, 0.55, 5.3, null], "600 K": [0.054, 0.54, 5.1, null], "900 K": [0.052, 0.52, 5.0, null]}}, "fermi_level_above_the_conduction_band_bottom_eV": {"300 K": [-0.05, 0.02, 0.16, null], "600 K": [-0.16, -0.04, 0.15, null], "900 K": [-0.29, -0.11, 0.12, null]}, "conductivity_mass_in_electron_masses": {"300 K": [0.48, 0.48, 0.5, null], "600 K": [0.49, 0.5, 0.52, null], "900 K": [0.51, 0.51, 0.53, null]}, "seebeck_mass_in_electron_masses": {"300 K": [0.47, 0.47, 0.48, null], "600 K": [0.47, 0.47, 0.48, null], "900 K": [0.48, 0.48, 0.48, null]}, "highest_power_factor_over_relaxation_time_1e10_W_per_m_K2_s": {"300 K": 2.8, "600 K": 7.8, "900 K": 14}, "doping_at_that_power_factor_per_cm3": {"300 K": 3e+19, "600 K": 8e+19, "900 K": 1e+20}, "seebeck_coefficient_at_that_power_factor_microvolt_per_K": {"300 K": -129, "600 K": -136, "900 K": -137}, "gap_of_these_bands_eV": 5.86}, "structure": {"cell": {"a": 6.52, "b": 7.243, "c": 7.55, "alpha": 69.52, "beta": 81.62, "gamma": 84.79}, "sites": [["Ca", "2i", 0.113, 0.5291, 0.2134], ["Ca", "2i", 0.318, 0.9587, 0.3202], ["Si", "1a", 0, 0, 0], ["Si", "1h", 0.5, 0.5, 0.5], ["Si", "2i", 0.1581, 0.1841, 0.5785], ["Si", "2i", 0.3, 0.7468, 0.778], ["Si", "2i", 0.3739, 0.3015, 0.93], ["O", "2i", 0.025, 0.8477, 0.2417], ["O", "2i", 0.0696, 0.199, 0.387], ["O", "2i", 0.1204, 0.8054, 0.9339], ["O", "2i", 0.2167, 0.496, 0.9002], ["O", "2i", 0.2496, 0.3998, 0.5386], ["O", "2i", 0.2537, 0.1002, 0.9853], ["O", "2i", 0.3263, 0.9985, 0.6338], ["O", "2i", 0.3846, 0.6893, 0.5809], ["O", "2i", 0.4499, 0.6573, 0.2554], ["O", "2i", 0.4779, 0.2761, 0.1231]], "relaxed_in": "r²SCAN", "starting_structure": "a measured one from the Crystallography Open Database"}, "ground_state": {"method": "r²SCAN", "program": "dft", "energy_above_hull_meV_per_atom": 62, "magnetic_order": "none"}, "notes_on_the_results": {"notes": ["The bands have a gap of 5.86 eV, against a gap of 5.86 eV without spin–orbit coupling.", "Within 0.3 eV of their bottom, the conduction bands have minima at Γ (one valley).", "A null Seebeck coefficient at one doping is where the Fermi level would lie over 0.5 eV beyond the gap, which wasn't calculated."], "on_the_method": {"known_error": "In our only tests with gaps over 1 eV in r²SCAN, on three oxides and TiCoSb, whose gaps reach 2.2 eV, it fell short of all 14 measured coefficients, typically by a third."}}, "run_times": {"this_property": ["r²SCAN+SOC single point with band energies, 3 runs (32 atoms, 36 k-points): from 51 s (bands at 61 k-points) to 2.3 min (bands at 168 k-points) on 16 vCPUs (AMD EPYC), summing to 4.6 min.", "BoltzTraP2, band interpolation and Boltzmann transport (32 atoms, 14 bands, 260 irreducible k-points): 8 s on 4 vCPUs (AMD EPYC).", "BoltzTraP2, band interpolation and search for valleys (32 atoms, 14 bands, 260 irreducible k-points): 4 s on 4 vCPUs (AMD EPYC).", "Together these used 74 vCPU-minutes."]}}